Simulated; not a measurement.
{"formula": "Li2BeSiO4", "space_group": "C222_1", "property": "refractive index and optical absorption", "method": {"name": "r²SCAN by independent particles, moved to HSE06's gap, without excitons, local fields, phonons or spin–orbit coupling", "program": "dft", "known_error": "In our tests on 54 crystals with direct gaps over 1.2 eV, it missed the refractive index measured below the gap by 3% on average, while Abbe numbers were about a quarter too high, and absorption near the edge was often only half the measured."}, "notes": ["The onsets share the error of HSE06's gap. In our tests on 19 crystals other than halides to which it gave over 6 eV, HSE06 missed the measured gap, mostly an edge of absorption, by 0.65 eV on average, and was usually too narrow.", "The remaining notes are on the crystal's structure and ground state.", "A real form can lie above another if it is made at high pressure or temperature. DFT can also misrank two forms, as r²SCAN puts rutile above anatase, and hcp Co above bcc.", "The gap in r²SCAN is typically 20 to 30% too narrow, by our tests."], "structure": {"cell": {"a": 6.842, "b": 6.903, "c": 6.091}, "sites": [["Li", "4a", 0.1819, 0, 0], ["Li", "4b", 0, 0.3035, 0.25], ["Be", "4a", 0.8193, 0, 0], ["Si", "4b", 0, 0.68, 0.25], ["O", "8c", 0.0307, 0.1861, 0.5332], ["O", "8c", 0.1868, 0.466, 0.7808]], "relaxed_in": "r²SCAN", "starting_structure": "a calculated one from the Materials Project"}, "values": {"refractive_index_at_long_wavelengths": 1.6, "electronic_permittivity": 2.55, "refractive_index_at_589_nm": 1.61, "refractive_index_at_589_nm_by_polarisation": {"along a": 1.61, "along b": 1.61, "along c": 1.6}, "birefringence_at_long_wavelengths": 0.013, "birefringence_at_589_nm": 0.014, "abbe_number": 84, "onset_of_direct_absorption_at_1_per_μm_eV": 8.43, "onset_above_band_gap_eV": 0.74, "onset_of_direct_absorption_at_10_per_μm_eV": 8.86, "direct_absorption_at_589_nm_per_μm": 0, "efficiency_of_an_ideal_solar_cell_0.5_μm_thick_by_direct_absorption_percent": 0.0}, "measured": ["Measured on Li2BeSiO4 (liberite, Pc): refractive index 1.638 (at 589 nm, greatest principal value).", "Measured on Li2BeSiO4 (liberite, Pc): refractive index 1.622 (at 589 nm, least principal value).", "Measured on Li2BeSiO4 (Pc): refractive index 1.633 (at 589 nm, greatest principal value).", "Measured on Li2BeSiO4 (liberite, Pc): refractive index 1.633 (at 589 nm, middle principal value).", "Measured on Li2BeSiO4 (liberite, Pc): refractive index 1.6332 (at 589 nm, middle principal value)."], "ground_state": {"method": "r²SCAN", "program": "dft", "energy_above_hull_meV_per_atom": 7, "magnetic_order": "none"}, "notes_on_the_results": {"notes": ["Every transition is moved up by 1.11 eV, which makes the least direct gap 7.69 eV, as in HSE06. That is also its band gap.", "The transition across r²SCAN's least direct gap, at Γ, is forbidden or nearly so: its Kane energy 2|p|²/m is under 0.01 eV. The first transition at that point whose mean Kane energy is 1 eV or more lies 0.74 eV higher.", "Direct absorption that is under 1 per μm, but can still matter in a thick piece, begins at the least direct gap of 7.69 eV.", "Some polarisation reaches 1 per μm at 8.41 eV, and at 8.68 eV all of them do, a spread of 0.27 eV. By axis, it is first reached at 8.41 eV along a, 8.44 eV along b and 8.68 eV along c.", "Up to 15 eV, the mean ε₂, smoothed, has peaks of 3.1 at 11.0 eV and 2.9 at 13.1 eV.", "The remaining notes are on the crystal's structure and ground state.", "The crystal lies 7 meV per atom above another structure of this formula, one from the Materials Project in space group Pc."]}, "run_times": {"this_property": ["HSE06 single point with band energies (16 atoms, 32 k-points, bands at 1 k-point): 15 s on 16 vCPUs (AMD EPYC).", "r²SCAN single point with independent-particle optics, 2 runs (16 atoms, 108 k-points): 14 s (1 k-point for the optics, 30 empty bands) and 5.4 min (42 empty bands) on 4 vCPUs (AMD EPYC).", "Together these used 27 vCPU-minutes."]}}